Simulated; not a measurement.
{"defect": "F in place of O", "place": "5.4 Å from the electrode's outer plane at interface 1, in the amorphous HfO₂", "stack": "amorphous HfO₂ and amorphous SiO₂ between TiN(001) electrodes with 1.7 more O per nm²", "series": ["F in place of O, in a stack of amorphous HfO₂ and amorphous SiO₂ between TiN(001) electrodes with 1.7 more O per nm², by its depth"], "model": "The clean cell has 311 atoms and an area of 116 Å², with sides of 10.8 and 10.8 Å. It repeats the electrode and the oxide with no vacuum, so it's a shorted capacitor with two interfaces, whose outer planes of metal are 23.0 Å apart. The amorphous HfO₂ lies at interface 1 and reaches 12.2 Å from it, and the amorphous SiO₂ at interface 2. The electrode is 5 atomic planes of rock-salt TiN(001). It has r²SCAN's lattice. The oxide has 2 O atoms beyond its formula for each interface. So thin a glass lies partly in layers along the electrodes. The clean stack has fields of its own, which a charged defect feels: its bands fall towards the boundary between the oxides from both sides, by about 1.2 eV through the SiO₂. The learned potential PET-MAD melted the oxide and cooled it over 19 ps to its bulk's density, with springs that kept the electrode whole, the silica fully bonded and the layers from mixing. r²SCAN took the lowest of 3 such stacks, tried 56 local disturbances on it (none of the last round lowered it by over 0.06 eV), and relaxed its atoms and period. It is one model, and a real interface has many structures. A barrier comes from a straight line through the oxide's inner potentials, extended towards the metal, though in a glass they can bend. ", "method": "Plane-wave PAW DFT, with waves that fade out about a cutoff of 510 eV and end at 561, a shifted 2×2×1 k-mesh and 0.2 eV of Gaussian smearing, extrapolated to none. The meta-GGA r²SCAN and the screened hybrid HSE06 each relaxed all the atoms, and the meta-GGA LAK is a single point on r²SCAN's structures. Each functional's last run had a search for lower electronic states, and a free spin unless a note says otherwise. A hybrid gives the oxide the widest gap of these, and is the least suited to the metal. The learned potential PET-MAD relaxed 13 starts at this site. r²SCAN relaxed 3 of the resulting forms, and then the lowest with its ions moved as for a higher and a lower charge. HSE06 began from r²SCAN's lowest, from any near rival of another charge, and with those moves if a level lay near the Fermi level. Before r²SCAN's lowest form was chosen, another learned potential relaxed 64 distortions of the best so far, and r²SCAN relaxed 3 of the new forms that it gave. The lattice is the clean stack's. Every formation energy includes r²SCAN's step to a 4×4×1 mesh, which is +0.04 eV. The oxide's band edges are its bulk's in the same functional, lined up by the potential at its inner atoms. A glass's lie in the tails of its bands. The cell is neutral, so any charge on the defect comes from the electrodes, whose Fermi level sets it. Every value is for this cell's 8.6 × 10¹³ defects per cm², with no correction to a lone defect. Inside the oxide that density favours smaller charges, lowers a positive defect's levels and raises a negative one's. No value has vibrations or temperature.", "known_errors": "Against 10 measured barriers for electrons, in stacks with stoichiometric interfaces, HSE06 was 1.34 eV off on average (42% of their size), mostly too low. That failed our check, as it did no better between like cases than predicting no change. Against 8 measured barriers for electrons, in stacks with oxidised interfaces, HSE06 was 0.80 eV off on average (25% of their size), mostly too low. That failed our check, as it did no better between like cases than predicting no change. A defect's shift of the barrier had the measured sign in 9 of 9 cases in HSE06, as a median over sites, though 7 of those medians were under 0.1 eV. No formation energy or size of a shift was checked. Where this model's barriers differ from a real gate's, a defect inside the oxide can take another charge there, and its energy differs by about its charge times that. In r²SCAN, doubling the cell's area (at one k-point) lowered the formation energies of charged defects inside the oxide by 0.07 to 0.21 eV in HfO₂ (four cases, averaging 3.5% of their mean size) and by 0.4 to 0.5 eV in SiO₂ (three, 23%). It moved two in amorphous Al₂O₃ by −0.1 and +0.7 eV, the second of which had rebuilt the small cell's glass, and two at an interface by up to 0.06 eV. A harder search, from other random starts, agreed within 0.02 eV in 22 of 23 sampled cases, and lowered one O vacancy in a glass by 1.4 eV (23%). Both used only PET-MAD. Further starts from another learned potential lowered 5 of 50 cases by over 0.1 eV, by a median of 0.4 eV (19%) and up to 4.8, and the method says whether this case had those. No search annealed, so a lower form can still be missed, above all in a glass.", "notes": ["In r²SCAN Hf156 has left its site, 2.9 Å from the electrode's outer plane at interface 1, for a place 2.3 Å away and 2.1 Å from the electrode's outer plane at interface 1. So the values are of the defect together with that rearrangement.", "In HSE06 the bonding also changed over 5 Å from the defect (Hf136–O194), which is particular to this model, and the bands' shifts include that dipole."], "conventions": "A formation energy exchanges atoms with F₂ molecules and O₂ molecules. Edges and peaks count from the Fermi level, and the near atoms' places from the defect, with z rising through the oxide from interface 1 to 2. The barrier runs from the Fermi level to the oxide's conduction edge, and HSE06's is for its own relaxed stack. The bands' shift fades towards a far electrode because the two are shorted. A peak is one in the density of Kohn–Sham states on the oxide's atoms near the defect, between −5 and +2.8 eV, and isn't a charge transition level. An orbital of both spins that lay wholly on those atoms would count as two states. The defect's charge state counts from the clean site, and is inferred from the count of electrons, the spin and the electrode's gain of Bader electrons, where those agree. Other charge states are given if they were found within 0.7 eV in r²SCAN, or 0.35 in HSE06. The electrode's gain is a tenth to four fifths of the charge, since the oxide's polarisation offsets part of it, and its outer layer can take part.", "the_site_in_the_clean_stack_in_r²SCAN": [{"atom": "O141", "bonds_angstrom": ["Hf 2.20", "Hf 2.23", "Hf 2.30", "Hf 2.51"]}], "inferred_charge_state": {"HSE06": "+1", "LAK": "+1", "r²SCAN": "+1"}, "agreement_of_the_functionals": {"formation_energy": "the same sign in all, with a spread of 0.35 eV, or 140% of its mean size"}, "relaxed_structure": {"HSE06": {"bonds_angstrom": {"F312": {"Hf204": 2.2, "Hf227": 2.25, "Hf133": 2.7}}, "new_bonds_between_host_atoms_angstrom": {"N107–Hf156": 2.11, "Hf136–O194": 2.5, "Hf156–O181": 2.15, "Hf156–O214": 2.17, "Hf199–O213": 2.36}, "broken_bonds_angstrom": {"Hf156–O206": 4.36, "Hf156–O213": 4.52, "Hf156–O223": 4.34}, "largest_move_of_a_host_atom_angstrom": {"within 5 Å": 2.32, "beyond": 0.29}, "near_atoms_angstrom": {"F312": [0.0, 0.0, 0.0], "Hf204": [2.05, 0.79, 0.08], "Hf227": [0.42, -2.11, 0.65], "O178": [2.13, -1.01], "Hf133": [-1.73, 1.89, 0.86], "O203": [2.37, -0.94, -1.07], "O193": [-0.15, -1.09, 2.54], "O134": [-2.56, 0.03, 1.26], "O192": [0.19, 2.54], "O233": [-0.16, -2.71, -1.18], "O223": [2.49, -1.02], "O160": [-2.03, 2.28], "O222": [2.78, 1.19, 1.97], "O285": [-1.27, -3.11, 1.34], "O166": [-2.85, -1.99, -1.09], "Hf140": [-1.58, -2.12, -2.68], "O213": [0.39, -1.8, -3.37]}}, "r²SCAN": {"bonds_angstrom": {"F312": {"Hf204": 2.23, "Hf227": 2.35, "Hf133": 2.47}}, "new_bonds_between_host_atoms_angstrom": {"N107–Hf156": 2.12, "Hf156–O181": 2.15, "Hf156–O214": 2.17, "Hf199–O213": 2.37}, "broken_bonds_angstrom": {"Hf156–O206": 4.35, "Hf156–O213": 4.51, "Hf156–O223": 4.31}, "largest_move_of_a_host_atom_angstrom": {"within 5 Å": 2.32, "beyond": 0.27}}}, "other_minima_without_the_electronic_search": {"r²SCAN": [{"eV_higher": 0.92, "bonded_to": "three Hf"}, {"eV_higher": 1.06, "bonded_to": "two Hf"}, {"eV_higher": 1.09, "bonded_to": "two Hf"}]}, "electrons": {"HSE06": {"oxide_edges_nearest_the_defect_in_the_clean_stack_eV": {"valence": -4.26}, "those_edges_as_the_layer_of_defects_shifts_them_eV": {"valence": -4.46}, "peaks_that_it_adds_in_that_gap": "none found", "bader_electrons_gained_by_the_electrode": 0.55, "bader_charges": {"F312": -0.82, "Hf204": 2.77, "Hf227": 2.79, "Hf133": 2.77}, "their_changes_from_the_clean_stack": {"Hf204": 0.03, "Hf227": 0.01, "Hf133": 0.0}, "spin_on_the_near_atoms_muB": 0.0, "shift_of_the_oxide's_bands_eV_by_distance_from_that_interface": {"5 Å": -0.2, "9 Å": -0.29, "12 Å": -0.3, "15 Å": -0.23, "19 Å": -0.09}}, "LAK": {"oxide_edges_nearest_the_defect_in_the_clean_stack_eV": {"valence": -3.6}, "those_edges_as_the_layer_of_defects_shifts_them_eV": {"valence": -3.79, "conduction": 0.79}, "peaks_that_it_adds_in_that_gap": "none found", "bader_electrons_gained_by_the_electrode": 0.55, "bader_charges": {"F312": -0.82, "Hf204": 2.77, "Hf227": 2.77, "Hf133": 2.78}, "their_changes_from_the_clean_stack": {"Hf204": 0.02, "Hf227": 0.0, "Hf133": 0.01}, "spin_on_the_near_atoms_muB": 0.0, "shift_of_the_oxide's_bands_eV_by_distance_from_that_interface": {"5 Å": -0.19, "9 Å": -0.22, "12 Å": -0.22, "15 Å": -0.18, "19 Å": -0.07}}, "r²SCAN": {"oxide_edges_nearest_the_defect_in_the_clean_stack_eV": {"valence": -3.46}, "those_edges_as_the_layer_of_defects_shifts_them_eV": {"valence": -3.65, "conduction": 0.8}, "peaks_that_it_adds_in_that_gap": "none found", "bader_electrons_gained_by_the_electrode": 0.51, "bader_charges": {"F312": -0.82, "Hf204": 2.72, "Hf227": 2.73, "Hf133": 2.74}, "their_changes_from_the_clean_stack": {"Hf204": 0.03, "Hf227": 0.0, "Hf133": 0.01}, "spin_on_the_near_atoms_muB": 0.0, "shift_of_the_oxide's_bands_eV_by_distance_from_that_interface": {"5 Å": -0.19, "9 Å": -0.22, "12 Å": -0.22, "15 Å": -0.18, "19 Å": -0.07}}}, "run_times": ["search of the defect's forms with the learned potential PET-MAD (311 atoms): 148 s on 16 vCPUs (Intel Xeon).", "relaxation with r²SCAN, 2 runs (311 atoms): 142 to 1,155 s each on 16 vCPUs (AMD EPYC, Intel Xeon).", "single point with r²SCAN, 4 runs (311 atoms): 472 to 2,915 s each on 32 vCPUs (AMD EPYC, AMD EPYC 9755).", "relaxation with r²SCAN, 8 runs (311 atoms): 477 to 1,897 s each on 32 vCPUs (AMD EPYC, AMD EPYC 9755, Intel Xeon).", "relaxations with a learned potential, and not DFT (311 atoms): 19 s on one shared H100.", "single point with HSE06, 2 runs (311 atoms): 293 to 339 s each on one H100.", "relaxation with HSE06, 2 runs (311 atoms): 49 to 56 s each on one H100.", "single point with HSE06 (311 atoms): 262 s on one H200.", "relaxation with HSE06 (311 atoms): 2,700 s on 60 vCPUs (AMD EPYC).", "run in the DFT code that needed a larger machine (311 atoms): 1,049 s on 60 vCPUs (AMD EPYC).", "single point with LAK, 2 runs (311 atoms): 738 to 1,717 s each on 32 vCPUs (AMD EPYC, AMD EPYC 9755)."]}